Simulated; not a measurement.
{"formula": "Ag2MgF5", "space_group": "Pbcn", "property": "relaxed structure and formation energy", "method": {"name": "r²SCAN", "program": "dft", "known_error": "On oxides and halides in our tests, it missed measured formation enthalpies by 0.07 eV per atom and volumes by 1% on average. Its competing phases and elements may have used any of our builds. Put on one zero, their energies agreed within 0.13 meV per atom in nine of ten, but about one magnetic run in fifty ended in another state."}, "notes": ["A learned potential took the relaxation's first steps, and DFT finished it. No distortion of lower symmetry was looked for, except any that an order of spins or orbitals brings, so the crystal may be unstable against one.", "The hull is built from a list of measured and predicted phases of these elements, in the same method. Most of those were relaxed by a learned potential and then loosely by DFT, which in a few left the potential's cell as it was.", "In our tests the cohesive energies of 22 transition metals missed by 0.4 eV per atom on average, and a compound carries its elements' errors in proportion.", "A label such as F1 counts that element's sites, in the structure's order.", "The formation energy is relative to fcc Ag, hcp Mg and F₂ molecules.", "Our list of phases has no other structure of this formula, so none was compared.", "Without a U, r²SCAN can turn an insulating oxide or halide with moments into a metal.", "r²SCAN can give a metal moments that are too large, or that the real one lacks, and can choose the wrong order."], "caution": "Some of these results are doubtful; see the notes after them.", "structure": {"cell": {"a": 8.228, "b": 10.079, "c": 5.485}, "sites": [["Ag", "8d", 0.1305, 0.1389, 0.0676], ["Mg", "4c", 0, 0.5639, 0.25], ["F", "4c", 0, 0.963, 0.25], ["F", "8d", 0.1117, 0.4229, 0.4297], ["F", "8d", 0.1822, 0.3118, 0.8461]], "relaxed_in": "r²SCAN", "before_relaxation": {"source": "a calculated one from the Alexandria database", "space_group": "Pbcn", "cell": {"a": 8.374, "b": 10.525, "c": 5.602}, "sites": [["Ag", "8d", 0.1311, 0.1397, 0.0554], ["Mg", "4c", 0, 0.5649, 0.25], ["F", "4c", 0, 0.9797, 0.25], ["F", "8d", 0.1154, 0.4317, 0.4329], ["F", "8d", 0.175, 0.3064, 0.8345]]}}, "values": {"formation_energy_eV_per_atom": -2.129, "energy_above_hull_meV_per_atom": 104, "cohesive_energy_eV_per_atom": 3.61, "band_gap_eV": 0.0, "states_at_fermi_level_per_eV_per_atom": 0.12, "unenhanced_sommerfeld_coefficient_mJ_per_K2_per_mol_of_atoms": 0.29, "density_g_per_cm3": 4.89, "volume_Å3_per_atom": 14.21, "magnetic_order": "ferromagnetic", "kind_of_order_is_decided_in_this_method": true, "net_moment_μB_per_formula_unit": 1.0, "dimensions_of_bonding": 3, "is_polar": false, "nearest_neighbours_Å": {"Mg–F": 1.96, "Ag–F": 2.17}, "neighbours": {"Ag": "5 F at 2.17 to 2.34 Å and 1 Ag at 2.94 Å", "Mg": "6 F (2 at 1.96, 2 at 1.99 and 2 at 2.02 Å) [MgF₆ octahedron, angles 80 to 106°]", "F1": "4 Ag (2 at 2.29 and 2 at 2.30 Å)", "F2": "2 Mg at 1.96 and 1.99 Å (100° apart) and 1 Ag at 2.34 Å", "F3": "1 Mg at 2.02 Å and 2 Ag at 2.17 and 2.23 Å"}, "shortest_distances_of_other_pairs_Å": {"Mg–Mg": 3.03, "Ag–Mg": 3.29}, "lowest_mixture_of_other_formulas": [{"formula": "AgMgF3", "space_group": "R-3c", "share_of_atoms": 0.625, "formation_energy_eV_per_atom": -2.775, "structure_is_from": "the Materials Project"}, {"formula": "AgF2", "space_group": "Pbca", "share_of_atoms": 0.375, "formation_energy_eV_per_atom": -1.328, "structure_is_from": "the Materials Project"}], "energy_above_that_mixture_meV_per_atom": 104}, "notes_on_the_results": {"notes": ["The states at the Fermi level are averaged over about 0.1 eV. Its bands overlap so little that this average may be what gives it most of them, so they and the Sommerfeld coefficient are only rough.", "Through its 5 F, Ag shares edges with 1 Ag and 1 Mg, and corners with 6 Ag (Ag–F–Ag 79 to 134°) and 2 Mg. Through its 6 F, Mg shares edges with 2 Ag and 2 Mg, and corners with 4 Ag.", "It has no gap, as the valence and conduction bands overlap, by at least 0.12 eV."]}, "run_times": {"relaxation_and_ground_state": ["The learned potential PET-MAD, first guess at the structure, which DFT may not use (32 atoms): 14 s on 4 vCPUs (AMD EPYC).", "r²SCAN single point, 2 runs (32 atoms): 26 s (24 k-points, spin-polarised) and 33 s (54 k-points, light settings) on 4 vCPUs (Intel Xeon).", "r²SCAN single point, 13 runs (spin-polarised): from 10 s (32 atoms, 54 k-points, light settings) to 64 s (64 atoms, 24 k-points, light settings) on 16 vCPUs, summing to 7.8 min.", "r²SCAN relaxation (32 atoms, 90 k-points, spin-polarised, 8 steps): 77 s on 16 vCPUs (Intel Xeon).", "r²SCAN single point with band energies, 3 runs (32 atoms, 200 k-points, spin-polarised): from 28 s (bands at 7 k-points) to 1.7 min (bands at 120 k-points) on 16 vCPUs, summing to 3.6 min.", "Together these used 3.4 vCPU-hours."]}}